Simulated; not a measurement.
{"formula": "ScCu2Si2", "space_group": "I4/mmm", "property": "electron–phonon coupling and superconductivity", "method": {"name": "Harmonic phonons and their coupling to the electrons by linear response in r²SCAN, without spin–orbit coupling, and then the isotropic Eliashberg equations, with an assumed μ* of 0.13, the conventional value (arXiv:cond-mat/9604124), which we take at the phonons' root mean square energy", "program": "dft", "known_error": "In our tests on 39 superconductors it gave 0.3 to 5.5 times the measured transition temperature, and typically 1.3 times, on 20 its λ was typically 1.5 times the value inferred from experiment, and a few metals that hardly superconduct, or don't, got transitions of up to 12 K."}, "notes": ["The mesh of phonons stands for a supercell 11 Å wide. The electrons' smearing of 0.4 eV, with which the phonons were calculated, can hide a weak charge-density wave. For the sums over the Fermi surface, the phonons and their coupling were interpolated onto a much denser mesh.", "A transition temperature of zero means that none was found down to 0.1 K."], "caution": "Some of these results are doubtful; see the notes after them.", "values": {"electron_phonon_coupling_lambda": 0.17, "lambda_by_the_element_that_moves": {"Sc": 0.05, "Cu": 0.07, "Si": 0.05}, "three_lowest_branches_share_of_lambda_percent": 24, "most_strongly_coupled_share_of_the_zone_that_gives_half_of_lambda_percent": 41, "superconducting_temperature_K": 0.0, "superconducting_temperature_at_other_mu_star_K": {"0.10": 0, "0.16": 0}, "superconducting_temperature_anisotropic_K": 0.0, "sommerfeld_coefficient_with_phonon_enhancement_mJ_per_K2_per_mol_of_formula_units": 2.8, "states_of_both_spins_at_fermi_level_per_eV_per_atom": 0.2, "plasma_energy_eV": 4.5, "root_mean_square_fermi_speed_1e6_m_per_s": 0.75, "coupling_weighted_logarithmic_mean_phonon_energy_meV": 23, "coupling_weighted_root_mean_square_phonon_energy_meV": 29, "lambda_times_mean_square_phonon_energy_meV2": 150, "phonon_energy_below_which_half_of_lambda_lies_meV": 22, "highest_phonon_energy_meV": 64}, "structure": {"cell": {"a": 3.803, "c": 10.018}, "sites": [["Sc", "2a", 0, 0, 0], ["Cu", "4d", 0, 0.5, 0.25], ["Si", "4e", 0, 0, 0.3864]], "relaxed_in": "r²SCAN", "starting_structure": "a calculated one from the Materials Project"}, "ground_state": {"method": "r²SCAN", "program": "dft", "energy_above_hull_meV_per_atom": 0, "magnetic_order": "none"}, "notes_on_the_results": {"notes": ["With an eighth of the points on the mesh for the Fermi surface, λ comes out within 1%. The full mesh's density of states is within 3% of the converged one. The phonons' own mesh wasn't refined. The phonons were calculated directly at none of the wavevectors that would double the primitive cell, so an instability there could be missed."]}, "run_times": {"this_property": ["r²SCAN single point, 2 runs (5 atoms): 2 s (147 k-points) and 6 s (1,200 k-points) on 4 vCPUs.", "r²SCAN relaxation (5 atoms, 512 k-points, 4 steps): 14 s on 4 vCPUs (Intel Xeon Platinum 8488C).", "r²SCAN DFPT electron–phonon coupling with its ground state, Boltzmann resistivity and Eliashberg equations (5 atoms, 9×9×9 k-mesh, 3×3×3 q-mesh, 22×22×22 fine k- and q-mesh): 12 min on 60 vCPUs (Intel Xeon).", "Together these used 12 vCPU-hours."]}}